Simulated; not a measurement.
{"formula": "Ni0.75Co2.25B", "space_group": "Pnma", "property": "random alloy", "of": {"alloy": "(Ni1-xCox)3B", "x": 0.75}, "method": {"name": "r²SCAN on a special quasirandom cell of 64 atoms, at 0 K and without the entropy of mixing", "program": "The DFT code, and icet 4.0 for the arrangement", "known_error": "We have no test on such alloys, and in our tests on eight alloys of two metals, the mixing energy missed the measured or fitted one by 17 meV per atom on average, and by 48 in Cu–Au."}, "notes": ["In our tests on metals, r²SCAN made strong magnets' moments 14% too large on average, and gave moments to many that have no magnetic order, which can also shift a mixing energy.", "Ni is spread evenly over 2 kinds of site, though real atoms may prefer one.", "r²SCAN puts the magnetic metals Cr, Fe and Co too low in energy beside many of their compounds, so one that has been made can seem unstable, most of all where that element is among its competing phases. In our tests, the formation energies of CoSb, Co₂P, Zr₂Co, HfCo₂, FeGe, FeSi and Cr₃Si lay about 0.1 to 0.2 eV per atom above measured ones, but those of Pt's alloys with Cr or Fe (CrPt₃, FePt, FePt₃ and Fe₃Pt) lay about as far below."], "structure": {"cell": {"a": 5.14, "b": 6.563, "c": 4.397}, "sites": [[{"Ni": 0.25, "Co": 0.75}, "4c", 0.0247, 0.25, 0.133], [{"Ni": 0.25, "Co": 0.75}, "8d", 0.183, 0.0596, 0.6517], ["B", "4c", 0.3811, 0.25, 0.9388]], "relaxed_in": "r²SCAN", "starting_structure": "one between the relaxed Ni3B and Co3B, both begun in the structure of Ni3B, which is a measured one from the Crystallography Open Database"}, "values": {"mixing_energy_meV_per_atom": 15.5, "interaction_parameter_eV_per_shared_site": 0.111, "formation_energy_eV_per_atom": -0.125, "net_spin_moment_μB_per_atom": 0.88, "mean_sizes_of_spin_moments_in_atomic_spheres_μB": {"Co": 1.54, "Ni": 0.36, "B": 0.08}, "density_g_per_cm3": 8.39, "volume_Å3_per_atom": 9.27, "volume_above_vegards_law_percent": 0.6}, "ground_state": {"method": "r²SCAN", "program": "dft", "energy_above_hull_meV_per_atom": 45}, "notes_on_the_results": {"notes": ["Among measured and predicted phases the hull is of Co, CoB (Pnma) and Ni2B (I4/mcm), and lies 29 meV per atom below the end members in this structure, from which the mixing energy is taken.", "The mixing energy takes the end members on the cell's own k-points, and would be 15.6 meV per atom with them on their usual meshes. In our tests on small cells of metals, the k-points left errors of up to 4 meV per atom in the mixing energy.", "The cell's spins were started in the ferromagnetic order that was found for Co3B. No other start was tried, so a lower state may exist, and a real alloy's spins may be disordered. The mixing energy is taken from each end member's own lowest state, which for Ni3B has no moments.", "The structure is the supercell's average, in Ni3B's symmetry, and the atoms lie up to 0.06 Å from its sites. A learned potential took the relaxation's first steps, and DFT finished it.", "The formation energy is relative to ferromagnetic fcc Co (lower in r²SCAN than its usual form), ferromagnetic fcc Ni and α-rhombohedral B."]}, "run_times": {"this_property": ["r²SCAN single point, 10 runs (16 atoms): from 16 s (72 k-points, spin-polarised) to 74 s (240 k-points, spin-polarised, light settings) on 4 vCPUs, summing to 6.2 min.", "r²SCAN single point, 2 runs (16 atoms, 240 k-points, spin-polarised, light settings): 11 to 12 s each on 16 vCPUs (AMD EPYC).", "r²SCAN relaxation (16 atoms, 240 k-points, 8 steps): 29 s on 16 vCPUs (Intel Xeon).", "r²SCAN single point with band energies (16 atoms, 320 k-points, bands at 270 k-points): 36 s on 4 vCPUs (AMD EPYC 9R45).", "The learned potential PET-OMat, first guess at the structure, which DFT may not use (16 atoms): 8 s on 4 vCPUs (AMD EPYC).", "r²SCAN single point, 2 runs (16 atoms): 19 s (72 k-points, spin-polarised) and 20 s (240 k-points, light settings) on 4 vCPUs (Intel Xeon).", "r²SCAN single point, 16 runs: from 7 s (16 atoms, 240 k-points, spin-polarised, light settings) to 19 min (64 atoms, 192 k-points, spin-polarised) on 16 vCPUs, summing to 26 min.", "r²SCAN relaxation, 5 runs (spin-polarised): from 10 s (16 atoms, 240 k-points, 5 steps) to 6.5 min (64 atoms, 80 k-points, 6 steps) on 16 vCPUs, summing to 9.6 min.", "r²SCAN single point with band energies (16 atoms, 560 k-points, bands at 270 k-points, spin-polarised): 67 s on 16 vCPUs (Intel Xeon).", "The learned potential PET-OMat, relaxations of the shaken end members, with the choice of their supercell (64 atoms): 18 s on 4 vCPUs (Intel Xeon).", "icet and the learned potential PET-OMat, search for a special quasirandom structure, and its relaxation to start DFT from (64 atoms): 29 s on 4 vCPUs (AMD EPYC).", "Together these used 11 vCPU-hours.", "Its runs, timed or not, include those on its pure end members."]}}